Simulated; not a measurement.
{"layers_of": "OH", "formula": "HO", "series": "Only the coverage changes.", "face": "γ-TiAl(110)", "about": "Part of a network of reactions for the thermal atomic layer deposition of TiAl on itself. The slab was cut from the crystal at rev-vdW-DF2's lattice (a = 2.808, c = 4.064 Å), and is 8.4 Å thick, with its lowest 57% of atoms held and Al outermost. Its indices are those of the usual four-atom cell, whose a is √2 times that one. In rev-vdW-DF2 it had the lowest surface energy, by only 1 to 3%, of 8 endings of 5 low-index faces that aren't polar, each in its smallest cell, at chemical potentials midway between those of the film's equilibria with its two neighbouring solids. In rev-vdW-DF2's tests of this slab with Cl, CO and an adatom, a finer k-mesh than the energies' moved an energy of adsorption by up to 0.02 eV (1.3%), a wider cell (where the site was the same) by 0.02 eV (1.4%), and more held layers by 0.09 eV (6.0%), where the percentages are of those energies' mean size. The film is taken to be this form of the crystal, though it may grow in another, or be amorphous. The clean slab has no moment in rev-vdW-DF2, but r²SCAN+rVV10 has a magnetic state that is 5 meV an atom lower, which isn't used.", "method": "Plane-wave PAW DFT in our DFT code. rev-vdW-DF2 made the structures and vibrations, from starts that learned potentials proposed, and r²SCAN+rVV10, optB88-vdW and RPBE are single points on those structures. optB88-vdW is close kin to rev-vdW-DF2, so their agreement shows little. RPBE has no dispersion, so it binds large fragments too weakly, to the slab and to each other. A star marks what is adsorbed. Energies are electronic, with no zero-point energy unless they say so. PET-MAD ran with D3 dispersion. The slab is Al48Ti36, with its lowest 48 atoms held, in a cell of 1.37 nm² by 25 Å, with a dipole correction. Its k-mesh is 2×2 shifted for structures and 3×3 for energies, which are extrapolated from a Gaussian smearing of 0.2 eV. Each energy had a search for lower electronic states. rev-vdW-DF2's also tested for a magnet, and the other methods have spin only where it found one. Each layer is the lowest that was found with every copy whole and touching the slab, and with no atom of the slab over about 1.8 Å from its site. It has to repeat with the cell, so an order that doesn't fit is missed. Copies may not come within bonding distance, of about 1.25 single bonds, except by metal, Si or B atoms, or as bare P. Nothing here tests a layer against breaking up, or against a compound of the film.", "known_errors": ["Against 9 binding energies of H, O and small molecules on Ru, Rh and Ir, derived from measurements, the mean absolute error was 0.33 eV (29% of the mean size) in rev-vdW-DF2, 0.49 (43%) in r²SCAN+rVV10, 0.33 (29%) in optB88-vdW and 0.29 (25%) in RPBE. In rev-vdW-DF2, all of them were too strong. RPBE's error is mostly that of NH₃ and two alkanes, which it binds too weakly or not at all. In rev-vdW-DF2, 7 differences between them of over 0.2 eV (0.61 on average) were 25% off, and 100% had the right sign. So rev-vdW-DF2 missed our pass mark (0.2 eV and 25%, with differences under 50% off and 85% right in sign). Trends between faces are barely tested. No measured case had a halogen, a precursor or a large ligand, or was on Mo or a compound.", "Against the 7 densest layers seen in vacuum on Ru and Rh, the mean absolute error was 0.10 of a layer (17% of the mean size) in rev-vdW-DF2, 0.14 (23%) in r²SCAN+rVV10, 0.10 (17%) in optB88-vdW and 0.08 (14%) in RPBE. Ours end where one more molecule binds by under 30 kT, partly at assumed temperatures, and Cl's and Br's were 56% and 31% too dense in rev-vdW-DF2, though slow sticking may limit the measured ones. Against 2 measured falls of binding with coverage on Ru, the mean absolute error was 0.18 eV (41% of the mean size) in rev-vdW-DF2, 0.15 (34%) in r²SCAN+rVV10, 0.18 (40%) in optB88-vdW and 0.07 (16%) in RPBE. So rev-vdW-DF2 met our pass mark (20% in the layers, and 0.2 eV and 50% in the falls). No measured case was of a large ligand, or on Mo or a compound.", "For 42 random fragments and faces, a search twice as long from another seed differed by 0.010 eV a copy on average over 216 counts (4% of their mean change with coverage), and 0.24 at worst, where no atom of the slab had moved by over 0.8 Å. Where one had, it was 0.037 eV a copy on average over 69 counts (11% of their mean change with coverage), and 0.23 at worst.", "In 54 random cases with no spin in the narrower cells, VASP's r²SCAN+rVV10 gave the changes in a copy's mean energy with coverage within 0.011 eV of this program's on average (2.4% of their mean size), and 0.05 eV at worst."], "search": "At each count the learned potential PET-MAD began 64 to 128 relaxations, of ordered and random arrangements and of changes to the lowest. Another learned potential also ranked the lowest, with short anneals. DFT relaxed up to 4 of each count, and a lower one may exist.", "reaction": "H2O(g) → OH* + 0.5 H2(g)", "how_to_read": "A further copy's energy is the mean for those added since the row before. Structures have z from the clean slab's highest atom. Distances between copies leave out H. Only the last listed copy vibrates, with everything else still, and it needn't be a typical one.", "clean_face_in_rev-vdW-DF2": {"sides_Å": [[12.19, 0.0], [-4.06, 11.23]], "repeats_of_its_smallest_cell": 12, "work_function_eV": 4.29, "highest_atoms_Å": "Ti 6.10 0.00 -1.32; Ti 2.03 0.00 -1.32; Ti 10.16 0.00 -1.32; Ti 6.09 2.81 -1.32; Ti 2.03 2.81 -1.32; Ti 10.16 2.81 -1.32; Ti 6.09 5.62 -1.32; Ti 2.03 5.62 -1.32; Ti -2.03 5.62 -1.32; Ti 6.09 8.43 -1.32; Ti 2.03 8.43 -1.32; Ti -2.03 8.42 -1.32; Al 8.13 1.40 0.00; Al 4.06 1.40 0.00; Al 0.00 1.40 0.00; Al 8.13 4.21 0.00; Al 4.06 4.21 0.00; Al 0.00 4.21 0.00; Al 8.13 7.02 0.00; Al 4.06 7.02 0.00; Al 0.00 7.02 0.00; Al 8.13 9.83 0.00; Al 4.06 9.83 0.00; Al 0.00 9.83 0.00"}, "layers": [{"copies": 1, "per_nm²": 0.7, "each_further_copy_eV": {"rev-vdW-DF2": -1.27, "r²SCAN+rVV10": -1.33, "optB88-vdW": -1.35, "RPBE": -0.87, "range": "0.48 eV, 40% of their mean size (0.08 eV without RPBE)", "signs": "agree"}, "in_rev-vdW-DF2": {"copies_by_their_bonds": {"O to 2 Al": 1}, "bonds_to_the_slab_Å": {"O–Al": "1.91"}, "mean_bader_charge_e": -0.97, "work_function_eV": 4.16, "largest_move_of_a_slab_atom_Å": 0.11, "the_last_copy's_wavenumbers_cm-1": "109 345 381 469 848 3526", "structure_Å": "O 12.46 2.81 1.21; H 13.34 2.81 1.65"}}, {"copies": 3, "per_nm²": 2.2, "each_further_copy_eV": {"rev-vdW-DF2": -1.54, "r²SCAN+rVV10": -1.63, "optB88-vdW": -1.64, "RPBE": -1.03, "range": "0.61 eV, 42% of their mean size (0.10 eV without RPBE)", "signs": "agree"}, "mean_of_all_copies_eV": {"rev-vdW-DF2": -1.45, "r²SCAN+rVV10": -1.53, "optB88-vdW": -1.54, "RPBE": -0.98}, "in_rev-vdW-DF2": {"copies_by_their_bonds": {"O to 2 Al": 2, "O to 1 Al and 2 Ti": 1}, "bonds_to_the_slab_Å": {"O–Al": "1.85 to 1.95", "O–Ti": "2.19"}, "to_the_nearest_other_copy_Å": "2.66 to 2.67", "mean_bader_charge_e": -0.92, "work_function_eV": 3.93, "largest_move_of_a_slab_atom_Å": 0.68, "the_last_copy_is_bonded": "O to 2 Al", "the_last_copy's_wavenumbers_cm-1": "159 336 413 533 883 3556", "structure_Å": "O 0.49 2.99 1.40; H 1.36 3.25 1.76; O 10.90 1.41 0.22; H 10.35 1.41 1.03; O 0.50 -0.18 1.41; H 1.37 -0.43 1.76"}}, {"copies": 6, "per_nm²": 4.4, "mean_of_all_copies_eV": {"rev-vdW-DF2": -1.43, "r²SCAN+rVV10": -1.51, "optB88-vdW": -1.54, "RPBE": -0.98}, "in_rev-vdW-DF2": {"copies_by_their_bonds": {"O to 2 Al": 4, "O to 1 Al and 2 Ti": 2}, "bonds_to_the_slab_Å": {"O–Al": "1.86 to 2.01", "O–Ti": "2.12 to 2.22"}, "to_the_nearest_other_copy_Å": "2.67 to 2.85", "mean_bader_charge_e": -0.93, "work_function_eV": 3.23, "largest_move_of_a_slab_atom_Å": 1.26, "the_last_copy_is_bonded": "O to 2 Al", "the_last_copy's_wavenumbers_cm-1": "162 345 403 550 889 3521", "structure_Å": "O 7.79 5.66 1.33; H 6.88 5.78 1.68; O 0.68 2.85 1.83; H 0.15 2.87 2.65; O 0.02 5.60 1.48; H 0.09 5.87 2.42; O 10.92 1.48 0.29; H 10.32 1.38 1.06; O 9.79 4.26 0.23; H 10.28 4.51 1.04; O 0.56 -0.15 1.38; H 1.46 -0.42 1.67"}}, {"copies": 9, "per_nm²": 6.6, "mean_of_all_copies_eV": {"rev-vdW-DF2": -1.44, "r²SCAN+rVV10": -1.5, "optB88-vdW": -1.55, "RPBE": -0.97}, "in_rev-vdW-DF2": {"copies_by_their_bonds": {"O to 1 Al and 2 Ti": 4, "O to 2 Al": 3, "O to 1 Al": 2}, "bonds_to_the_slab_Å": {"O–Al": "1.81 to 1.96", "O–Ti": "2.13 to 2.22"}, "to_the_nearest_other_copy_Å": "2.56 to 2.88", "mean_bader_charge_e": -0.89, "work_function_eV": 3.1, "largest_move_of_a_slab_atom_Å": 1.39, "the_last_copy_is_bonded": "O to 1 Al", "the_last_copy's_wavenumbers_cm-1": "163 235 492 635 794 3595", "structure_Å": "O -1.45 6.92 0.22; H -2.06 6.95 1.02; O 0.38 8.55 1.36; H 1.28 8.76 1.70; O 8.64 7.05 1.82; H 8.40 6.33 2.43; O 0.63 2.72 1.75; H 1.09 2.46 2.57; O 0.52 5.56 1.73; H 0.12 5.54 2.62; O 5.72 9.94 0.24; H 6.34 9.89 1.06; O 10.84 1.46 0.30; H 10.33 1.44 1.14; O 9.78 4.21 0.27; H 10.20 4.23 1.15; O -0.43 -1.35 1.87; H -0.33 -2.20 2.36"}}, {"copies": 12, "per_nm²": 8.8, "mean_of_all_copies_eV": {"rev-vdW-DF2": -1.48, "r²SCAN+rVV10": -1.55, "optB88-vdW": -1.58, "RPBE": -1.02}, "in_rev-vdW-DF2": {"copies_by_their_bonds": {"O to 2 Al": 5, "O to 1 Al and 2 Ti": 4, "O to 1 Al": 3}, "bonds_to_the_slab_Å": {"O–Al": "1.80 to 1.97", "O–Ti": "2.12 to 2.21"}, "to_the_nearest_other_copy_Å": "2.55 to 2.97", "mean_bader_charge_e": -0.88, "work_function_eV": 3.22, "largest_move_of_a_slab_atom_Å": 0.74, "the_last_copy_is_bonded": "O to 2 Al", "the_last_copy's_wavenumbers_cm-1": "157 321 387 566 841 3576", "structure_Å": "O -1.38 7.01 0.22; H -2.03 7.05 0.99; O 4.29 0.19 1.45; H 5.14 0.18 1.94; O 0.46 8.56 1.49; H 1.33 8.83 1.91; O 8.73 6.95 1.81; H 8.63 7.68 2.44; O 0.56 2.70 1.62; H 1.42 2.76 2.07; O 0.50 5.59 1.70; H -0.12 5.60 2.46; O 2.85 9.75 2.12; H 3.41 9.60 2.90; O 5.35 9.99 0.44; H 5.89 9.90 1.24; O 10.85 1.34 0.25; H 10.35 1.41 1.09; O 10.75 4.14 0.22; H 10.03 4.16 0.98; O 8.69 4.25 1.72; H 8.71 5.15 2.11; O 0.35 -0.33 1.45; H 1.19 -0.56 1.89"}}, {"copies": 15, "per_nm²": 11.0, "each_further_copy_eV": {"rev-vdW-DF2": -1.5, "r²SCAN+rVV10": -1.61, "optB88-vdW": -1.6, "RPBE": -1.0, "range": "0.61 eV, 43% of their mean size (0.11 eV without RPBE)", "signs": "agree"}, "mean_of_all_copies_eV": {"rev-vdW-DF2": -1.48, "r²SCAN+rVV10": -1.56, "optB88-vdW": -1.58, "RPBE": -1.02}, "in_rev-vdW-DF2": {"copies_by_their_bonds": {"O to 2 Al": 6, "O to 1 Al and 2 Ti": 5, "O to 1 Al": 4}, "bonds_to_the_slab_Å": {"O–Al": "1.80 to 1.99", "O–Ti": "2.14 to 2.23"}, "to_the_nearest_other_copy_Å": "2.57 to 2.86", "mean_bader_charge_e": -0.88, "work_function_eV": 3.31, "largest_move_of_a_slab_atom_Å": 0.71, "the_last_copy_is_bonded": "O to 1 Al and 2 Ti", "the_last_copy's_wavenumbers_cm-1": "296 349 502 552 817 3464", "structure_Å": "O 8.70 6.93 1.78; H 8.66 7.68 2.39; O -1.31 6.97 0.26; H -1.97 6.97 1.03; O 10.63 1.36 0.19; H 9.97 1.37 0.97; O 0.50 2.58 1.54; H 1.40 2.52 1.93; O 0.64 8.44 1.68; H 1.51 8.57 2.14; O 4.41 0.14 1.55; H 5.21 0.30 2.10; O 8.63 4.22 1.70; H 8.68 5.11 2.12; O 3.09 9.61 2.14; H 3.53 10.18 2.80; O 3.75 5.75 1.50; H 4.46 5.84 2.17; O 10.79 4.17 0.21; H 10.11 4.16 0.97; O 8.56 1.42 1.71; H 8.61 2.32 2.13; O 0.70 5.52 1.56; H 1.63 5.51 1.90; O 3.92 2.90 1.48; H 4.57 2.95 2.21; O 5.33 10.05 0.35; H 5.88 9.97 1.16; O -1.28 9.77 0.26; H -1.83 9.85 1.07"}}, {"copies": 18, "per_nm²": 13.1, "each_further_copy_eV": {"rev-vdW-DF2": -1.37, "r²SCAN+rVV10": -1.47, "optB88-vdW": -1.47, "RPBE": -0.81, "range": "0.66 eV, 52% of their mean size (0.10 eV without RPBE)", "signs": "agree"}, "mean_of_all_copies_eV": {"rev-vdW-DF2": -1.46, "r²SCAN+rVV10": -1.55, "optB88-vdW": -1.56, "RPBE": -0.98}, "in_rev-vdW-DF2": {"copies_by_their_bonds": {"O to 1 Al and 2 Ti": 7, "O to 1 Al": 7, "O to 2 Al": 4}, "bonds_to_the_slab_Å": {"O–Al": "1.81 to 1.94", "O–Ti": "2.10 to 2.23"}, "to_the_nearest_other_copy_Å": "2.52 to 2.86", "mean_bader_charge_e": -0.85, "work_function_eV": 3.55, "largest_move_of_a_slab_atom_Å": 0.73, "the_last_copy_is_bonded": "O to 1 Al and 2 Ti", "the_last_copy's_wavenumbers_cm-1": "297 340 474 583 867 3573", "structure_Å": "O 4.33 3.10 1.50; H 5.11 3.39 2.00; O 6.26 7.19 0.24; H 5.70 7.18 1.11; O 8.59 4.21 1.75; H 8.59 5.10 2.17; O 4.34 7.11 1.85; H 4.12 7.96 2.29; O 8.72 6.98 1.80; H 8.48 7.79 2.29; O 8.47 1.41 1.78; H 8.50 2.31 2.19; O 10.67 4.18 0.22; H 10.05 4.19 1.02; O -1.31 7.00 0.29; H -1.90 7.01 1.11; O 2.75 1.37 0.27; H 2.24 1.32 1.13; O 0.65 11.32 1.65; H 1.50 11.23 2.13; O 10.47 1.38 0.22; H 9.83 1.37 1.03; O 5.44 9.89 0.30; H 6.08 9.86 1.08; O 0.49 5.44 1.63; H 1.34 5.32 2.09; O 3.23 9.77 2.12; H 3.72 10.42 2.65; O 0.67 1.07 1.95; H 0.52 1.75 2.63; O 0.66 8.41 1.67; H 1.50 8.51 2.18; O -4.49 9.75 1.63; H -4.22 10.56 2.12; O -1.25 9.82 0.36; H -1.71 9.84 1.22"}}, {"copies": 21, "per_nm²": 15.3, "mean_of_all_copies_eV": {"rev-vdW-DF2": -1.46, "r²SCAN+rVV10": -1.57, "optB88-vdW": -1.57, "RPBE": -0.98}, "in_rev-vdW-DF2": {"copies_by_their_bonds": {"O to 2 Al": 12, "O to 1 Al and 2 Ti": 6, "O to 1 Al": 3}, "bonds_to_the_slab_Å": {"O–Al": "1.84 to 2.08", "O–Ti": "2.11 to 2.20"}, "to_the_nearest_other_copy_Å": "2.56 to 2.88", "mean_bader_charge_e": -0.89, "work_function_eV": 2.65, "largest_move_of_a_slab_atom_Å": 1.68, "the_last_copy_is_bonded": "O to 2 Al", "the_last_copy's_wavenumbers_cm-1": "178 437 491 966 1062 2703", "structure_Å": "O 10.31 1.38 2.63; H 10.14 0.50 3.02; O 6.02 3.75 2.69; H 6.34 3.14 3.37; O 8.14 5.20 1.67; H 8.02 5.26 2.64; O -0.02 2.69 1.42; H -0.20 2.84 2.37; O 6.35 9.63 2.65; H 5.38 9.62 2.64; O -1.81 7.10 0.23; H -2.43 7.50 0.90; O 0.00 5.57 1.52; H -0.81 5.60 2.07; O 3.90 3.08 1.43; H 4.61 3.25 2.14; O 0.20 -0.18 1.51; H 0.26 -0.17 2.49; O 3.83 5.78 1.39; H 4.10 5.57 2.31; O 6.04 6.98 2.21; H 6.18 7.85 2.68; O 0.28 11.38 1.60; H 1.15 11.39 2.04; O 3.81 8.72 1.63; H 2.88 8.61 1.91; O 2.42 1.40 0.09; H 1.85 1.43 0.88; O 1.79 4.13 0.18; H 2.24 3.86 1.02; O 8.38 8.17 1.57; H 8.39 8.19 2.55; O -1.60 9.91 0.16; H -2.24 10.15 0.88; O 1.85 6.93 0.15; H 2.40 6.55 0.89; O 0.27 8.49 1.61; H -0.36 8.60 2.35; O -1.94 4.21 0.18; H -2.59 4.40 0.89; O 8.09 2.26 1.67; H 8.92 2.04 2.22"}}, {"copies": 24, "per_nm²": 17.5, "mean_of_all_copies_eV": {"rev-vdW-DF2": -1.41, "r²SCAN+rVV10": -1.52, "optB88-vdW": -1.52, "RPBE": -0.9}, "in_rev-vdW-DF2": {"copies_by_their_bonds": {"O to 2 Al": 12, "O to 1 Al and 2 Ti": 8, "O to 1 Al": 4}, "bonds_to_the_slab_Å": {"O–Al": "1.83 to 1.99", "O–Ti": "2.12 to 2.21"}, "to_the_nearest_other_copy_Å": "2.54 to 2.80", "mean_bader_charge_e": -0.88, "work_function_eV": 2.31, "largest_move_of_a_slab_atom_Å": 1.58, "the_last_copy_is_bonded": "O to 2 Al", "the_last_copy's_wavenumbers_cm-1": "244 375 500 580 972 3421", "structure_Å": "O 10.00 1.20 2.60; H 10.32 1.61 3.43; O 7.79 -0.02 1.25; H 8.34 0.09 2.05; O 6.09 3.85 2.58; H 5.78 4.69 2.96; O 8.31 5.37 1.77; H 8.24 5.35 2.75; O 5.76 1.40 0.20; H 6.26 1.18 1.03; O -0.07 2.69 1.50; H 0.11 2.93 2.44; O 6.16 9.52 2.61; H 6.00 10.40 2.99; O -1.94 7.08 0.18; H -2.49 7.46 0.92; O -0.10 5.56 1.51; H -0.95 5.59 1.99; O 3.91 3.05 1.39; H 4.69 3.24 2.02; O 0.15 -0.16 1.78; H 0.22 -0.23 2.76; O 1.69 9.87 0.26; H 2.22 10.12 1.05; O 3.28 6.00 1.92; H 3.21 6.25 2.86; O 6.01 6.83 2.31; H 6.02 7.68 2.82; O -0.10 11.32 1.59; H -0.85 11.33 2.22; O 4.08 8.53 1.30; H 4.67 8.90 2.03; O 2.09 1.47 0.16; H 1.45 1.69 0.87; O 1.78 4.27 0.23; H 2.19 4.45 1.12; O 8.31 8.22 1.64; H 8.37 8.21 2.62; O -1.97 9.90 0.18; H -2.59 10.16 0.91; O 1.74 7.04 0.18; H 2.26 6.73 1.01; O -0.16 8.43 1.59; H 0.63 8.43 2.15; O -1.94 4.19 0.11; H -2.59 4.31 0.84; O 8.06 2.65 1.19; H 8.46 2.41 2.06"}}, {"copies": 25, "per_nm²": 18.3, "mean_of_all_copies_eV": {"rev-vdW-DF2": -1.34, "r²SCAN+rVV10": -1.45, "optB88-vdW": -1.46, "RPBE": -0.82}, "in_rev-vdW-DF2": {"copies_by_their_bonds": {"O to 2 Al": 13, "O to 1 Al and 2 Ti": 8, "O to 1 Al": 3, "O to 2 Al and 2 Ti": 1}, "bonds_to_the_slab_Å": {"O–Al": "1.80 to 2.15", "O–Ti": "2.11 to 2.44"}, "to_the_nearest_other_copy_Å": "2.52 to 2.74", "copies_under_a_slab_atom": 1, "mean_bader_charge_e": -0.9, "work_function_eV": 2.33, "largest_move_of_a_slab_atom_Å": 1.46, "the_last_copy_is_bonded": "O to 2 Al", "the_last_copy's_wavenumbers_cm-1": "250 376 427 465 804 3552", "structure_Å": "O 2.17 1.30 0.16; H 1.63 1.00 0.94; O 2.20 4.11 0.20; H 1.58 3.68 0.86; O 5.96 4.19 0.26; H 6.38 3.88 1.11; O 6.52 1.43 0.24; H 6.18 1.44 1.16; O 0.27 2.98 1.68; H 0.36 2.95 2.66; O 7.87 3.18 1.62; H 8.48 3.42 2.35; O 0.32 0.16 1.79; H 0.19 0.21 2.76; O 2.69 9.97 0.54; H 2.03 10.26 1.21; O -1.85 9.76 0.13; H -2.34 9.40 0.91; O 2.24 7.12 0.30; H 2.14 7.52 1.20; O 6.30 7.08 2.67; H 6.76 6.62 3.39; O 0.09 5.69 1.44; H 1.00 5.41 1.64; O 8.30 0.42 1.93; H 9.10 0.73 2.49; O 4.03 8.19 1.86; H 4.68 7.78 2.49; O 8.30 5.78 1.27; H 8.85 5.50 2.06; O 0.23 8.41 1.42; H -0.28 8.34 2.26; O -2.03 4.45 2.59; H -1.53 4.93 3.27; O 10.46 1.52 2.74; H 10.26 2.43 3.03; O 8.52 8.56 1.74; H 8.67 8.61 2.71; O 5.09 9.91 -0.25; H 4.23 9.85 -0.86; O 6.11 9.82 2.24; H 6.23 8.98 2.73; O -1.76 7.00 0.06; H -2.42 6.91 0.78; O 4.02 5.53 1.62; H 4.80 5.61 2.20; O 4.33 -0.07 1.40; H 3.92 -0.09 2.29; O 4.21 2.67 1.47; H 3.64 2.62 2.26"}}], "denser_layers": "With 26 copies PET-MAD's relaxations left no such layer: two copies came within bonding distance (22 starts); one of the slab's atoms left its site (5 starts); a copy broke up (4 starts); a copy rose out of contact with the slab (1 start). DFT didn't try that count. So the last row is where the search ended, and a real layer may saturate before or after it.", "unevenness": "In rev-vdW-DF2 these counts lie above patches of a thinner and a denser layer: 6 (0.28 eV a cell), 9 (0.37 eV a cell). Either the copies gather into islands, or the denser layer rebuilds the face, or the cell or the search missed a lower arrangement.", "whether_the_methods_agree_on_further_copies": {"margin_eV": 0.05, "on_each_member's_sign": {"agree": 4, "disagree": 0}, "on_each_pair's_order": {"agree": 4, "disagree": 1, "too_close_to_tell": 1}}, "doubts": ["Some of these results are doubtful; see the notes after them."], "notes_on_the_results": {"doubts": ["With 6, 9, 21, 24, 25 in the cell, atoms of the slab move by up to 1.7 Å, which the listed structures don't show. So those energies include a lifting of atoms or a rebuilding of the face, which wasn't searched for itself. They can lie several eV a cell above the lowest, so no further copy's energy is listed between such a row and the next."]}, "run_times": ["a search for a fragment's layers with the learned potential PET-MAD (144 atoms): 8,735 s on 16 vCPUs (AMD EPYC).", "anneals by molecular dynamics, and relaxations with a learned potential, and not DFT, 10 runs (86 to 134 atoms): 103 to 161 s each on one shared H100.", "relaxations with a learned potential, and not DFT, 10 runs (86 to 134 atoms): 1 to 3 s each on one shared H100.", "rev-vdW-DF2 relaxation of a slab in our DFT code, 38 runs (84 to 134 atoms): 24 to 363 s each on 16 vCPUs (AMD EPYC, Intel Xeon).", "rev-vdW-DF2 single point on a slab in our DFT code, with a search for lower electronic states, 12 runs (84 to 134 atoms): 22 to 983 s each on 16 vCPUs (AMD EPYC, Intel Xeon).", "r²SCAN+rVV10 single point on a slab in our DFT code, with a search for lower electronic states, 11 runs (84 to 134 atoms): 85 to 335 s each on 16 vCPUs (AMD EPYC, Intel Xeon).", "optB88-vdW single point on a slab in our DFT code, with a search for lower electronic states, 11 runs (84 to 134 atoms): 35 to 75 s each on 16 vCPUs (AMD EPYC).", "RPBE single point on a slab in our DFT code, with a search for lower electronic states, 11 runs (84 to 134 atoms): 26 to 80 s each on 16 vCPUs (AMD EPYC).", "rev-vdW-DF2 force constants of an adsorbate by finite differences in our DFT code, 10 runs (86 to 134 atoms): 160 to 342 s each on 16 vCPUs (AMD EPYC, Intel Xeon)."]}